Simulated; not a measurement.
{"formula": "KSbSe2", "space_group": "P-1", "property": "band gap under pressure", "method": {"name": "r²SCAN+rVV10, from cells of slightly less and more volume with the shape and atoms relaxed, at 0 K", "program": "dft", "known_error": "In our tests of r²SCAN on nine mostly stiff crystals without moments, the gap's dE/d ln V was on average 1.0 eV from the measured one and its dE/dP 7 meV per GPa, though a soft crystal's error per GPa can be many times that."}, "notes": ["The slopes leave out spin–orbit coupling, which can change them.", "The remaining notes are on the crystal's structure and ground state.", "The gap in r²SCAN+rVV10 is typically 20 to 30% too narrow, by our tests."], "caution": "Some of these results are doubtful; see the notes after them.", "structure": {"cell": {"a": 6.435, "b": 6.435, "c": 12.427, "alpha": 99.34, "beta": 99.13, "gamma": 103.32}, "sites": [["K", "2i", 0.063, 0.3236, 0.1538], ["K", "2i", 0.4125, 0.7244, 0.5868], ["Sb", "2i", 0.0772, 0.1989, 0.65], ["Sb", "2i", 0.4897, 0.7742, 0.087], ["Se", "2i", 0.0681, 0.216, 0.4066], ["Se", "2i", 0.1009, 0.2142, 0.8796], ["Se", "2i", 0.4757, 0.8155, 0.8628], ["Se", "2i", 0.493, 0.2524, 0.6753]], "relaxed_in": "r²SCAN+rVV10", "starting_structure": "a measured one from the Crystallography Open Database"}, "values": {"gap_slope_with_pressure_meV_per_GPa": -90.8, "gap_slope_with_log_volume_eV": 1.82, "least_direct_gap_slope_with_log_volume_eV": null, "hydrostatic_bulk_modulus_GPa": 20.1}, "ground_state": {"method": "r²SCAN+rVV10", "program": "dft", "energy_above_hull_meV_per_atom": 0, "band_gap_eV": 1.64, "band_gap_with_spin_orbit_eV": 1.6, "magnetic_order": "none"}, "notes_on_the_results": {"notes": ["With 2% less and more volume (steps of 0.02 in ln V), and the shape and atoms relaxed, the pressure changes by +0.43 and −0.38 GPa, which is a bulk modulus of 20.1 GPa. Each 1% of volume changes a by 0.36%, b by 0.35% and c by 0.22%, and the angles too.", "The r²SCAN+rVV10 gap changes by −38 meV when squeezed and by +35 meV when stretched, so dE/d ln V is 1.82 eV and dE/dP is −90.8 meV per GPa.", "The least direct gap changes by −39 meV when squeezed and by +18 meV when stretched. Those make no single slope. The squeezed side alone gives a dE/d ln V of 1.97 eV and the stretched side 0.88, and neither counts as a result."]}, "run_times": {"this_property": ["r²SCAN+rVV10 relaxation in a fixed cell, 11 runs (16 atoms, 100 k-points): from 19 s (3 steps) to 1.7 min (5 steps) on 16 vCPUs, summing to 9.8 min.", "r²SCAN+rVV10 single point with band energies, 3 runs (16 atoms, 24 k-points, bands at 64 k-points): 13 to 18 s each on 16 vCPUs (AMD EPYC), summing to 48 s.", "Together these used 2.8 vCPU-hours."]}}